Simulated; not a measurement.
{"material": "VB on 4H-SiC(000-1)", "family": "contacts to silicon carbide", "design": {"semiconductor": "4H-SiC", "face": "(000-1)", "contact": "VB"}, "name": "VB on 4H-SiC(000-1)", "semiconductor": "4H-SiC", "semiconductor_face": "(000-1)", "contact": "VB", "contact_structure": "relaxed from COD 2107291", "contact_space_group": "Cmcm", "spin": "none, so any magnetic order is left out", "terminating_element": null, "segregated_element": null, "method": "Periodic cells of alternating semiconductor and contact, each with two interfaces and its own orientation of the contact, which takes the strain. The learned potential PET-MAD chose each cell's endings and arrangement. Our DFT code then relaxed all but the semiconductor's middle in r²SCAN (PAW, 480 eV). A barrier joins r²SCAN's Fermi level to the bulk's HSE06 band edges through the electrostatic potential in that middle, with spin–orbit coupling in the valence edge. It is the named face's, and the interface energy is the mean of that face's and the opposite one's. The interface energy is against the bulk semiconductor and the strained contact, whose strain energy is the learned potential's, at the chemical potentials given, which are in the middle of any range that is left free, and against the pure element for any added atoms. That with no reservoir has each cell at the potentials that favour it least, of those that the two crystals allow. A relaxation has settled once its forces are under 0.12 eV/Å and the next step promises under 0.03 eV, or once they are under 0.35 eV/Å and two steps have gained under 0.03 eV.", "check_against_measurements": {"summary": "This method failed its comparison with measurements on such contacts. Against 8 published barriers of cleanly laid or reacted contacts on bare 6H-SiC, it was 0.39 eV off (root mean square), and 0.18 eV too high on average. Seven more, on oxygen-covered 3C-SiC, were 0.71 eV too low. Over all 15, the difference between two contacts was 0.51 eV off, which is worse than the 0.41 eV of predicting none, and had the right sign in only 12 of 23 pairs that differ by 0.2 eV or more. Most compounds, and interface energies, are unchecked. The calculated gaps are 0.11 to 0.14 eV under the measured ones in Hara's thesis (Kyoto University). So these values are this method's, and aren't known to be a real contact's.", "properties": {}}, "notes": ["on this polar face the barrier is rough, as the potential's slope in the semiconductor's middle is followed in a straight line to the face", "every interface is clean and at 0 K; the search lets the outer 3 to 4 Å of each crystal mix, which for a reactive metal can take up most or all of the contact, as that may be only 11 Å thick", "the search is short and can miss the lowest arrangement, and the barriers have no image lowering or band bending", "the k-mesh is shifted to leave out the zone's centre, so states at a band's very edge aren't sampled; a negative barrier means that the Fermi level lies in the band, and its size is rough", "VASP supplied the band edges' small steps from the k-mesh to the true extrema, and the spin–orbit shift", "the search could add or remove outer atoms, so the element that meets the contact needn't be the one that usually ends this face"], "electron_barrier_eV": 1.11, "hole_barrier_eV": 2.03, "hse06_band_gap_eV": 3.14, "interface_energy_J_per_m2": 3.14, "interface_energy_with_no_reservoir_J_per_m2": 3.39, "values_are": "means over the cells", "cells_without_a_result": 0, "barrier_standard_error_eV": 0.22, "barrier_standard_error_is": "from these cells' scatter", "chemical_potentials_against_the_elements_eV": {"Si": -0.36, "C": -0.36, "V": -0.92, "B": -0.92}, "cells": [{"contact_face": "(111)", "contact_strains_percent": [6.6, 2.3], "area_angstrom2": 57.4, "formula": "C56B42Si63V42", "electron_barrier_eV": 0.89, "hole_barrier_eV": 2.25, "interface_energy_J_per_m2": 3.09, "rough_electron_barrier_at_the_opposite_face_eV": 1.23, "k_mesh": [6, 4, 1], "largest_force_eV_per_angstrom": 0.15, "relaxation_settled": true, "thickest_mixed_layer_angstrom": 0.0, "contact_atoms": 84, "contact_atoms_over_3.6_angstrom_from_the_semiconductors": 59, "structure_from_the_learned_potential": {"lattice_angstrom": [[4.614, 2.664, 0.0], [-7.689, 7.991, 0.0], [1.469, -2.971, 36.319]], "species": ["B", "B", "B", "V", "V", "V", "V", "V", "V", "B", "B", "B", "B", "V", "B", "V", "B", "V", "V", "V", "B", "V", "B", "B", "Si", "Si", "Si", "Si", "Si", "Si", "Si", "C", "C", "C", "C", "C", "C", "C", "Si", "Si", "Si", "Si", "Si", "Si", "Si", "C", "C", "C", "C", "C", "C", "C", "Si", "Si", "Si", "Si", "Si", "Si", "Si", "C", "C", "C", "C", "C", "C", "C", "Si", "Si", "Si", "Si", "Si", "Si", "Si", "C", "C", "C", "C", "C", "C", "C", "Si", "Si", "Si", "Si", "Si", "Si", "Si", "C", "C", "C", "C", "C", "C", "C", "Si", "Si", "Si", "Si", "Si", "Si", "Si", "C", "C", "C", "C", "C", "C", "C", "Si", "Si", "Si", "Si", "Si", "Si", "Si", "C", "C", "C", "C", "C", "C", "C", "Si", "Si", "Si", "Si", "Si", "Si", "Si", "C", "C", "C", "C", "C", "C", "C", "Si", "Si", "Si", "Si", "Si", "Si", "Si", "B", "B", "B", "V", "V", "V", "V", "V", "V", "B", "B", "B", "B", "B", "B", "V", "V", "V", "V", "V", "V", "B", "B", "B", "B", "B", "B", "V", "V", "V", "V", "V", "V", "B", "B", "B", "B", "B", "B", "V", "V", "V", "V", "V", "V", "B", "B", "B", "B", "B", "B", "V", "V", "V", "V", "V", "V", "B", "B", "B"], "cartesian_positions_angstrom": [[-3.801, 4.163, -14.982], [0.291, 2.379, -14.94], [-3.292, 8.604, -14.91], [-1.501, 3.899, -14.774], [-1.0, 8.339, -14.744], [2.598, 2.113, -14.732], [1.148, 4.557, -14.428], [-2.98, 6.354, -14.42], [-7.085, 8.104, -14.37], [-0.669, 6.108, -14.269], [-1.195, 1.654, -14.172], [-4.766, 7.863, -14.163], [-5.524, 8.893, -12.833], [-3.725, 4.208, -12.851], [-1.4, 7.109, -12.852], [0.404, 2.478, -12.794], [-1.94, 2.725, -12.757], [-3.197, 8.622, -12.644], [-1.086, 4.881, -12.582], [-5.11, 6.624, -12.366], [-2.868, 6.251, -12.331], [2.968, 3.193, -12.331], [1.103, 4.631, -12.319], [-7.041, 8.121, -12.296], [-1.501, 2.702, -10.498], [-1.562, 7.954, -10.429], [-3.053, 5.394, -10.412], [-7.608, 7.973, -10.37], [0.089, 5.299, -10.384], [-4.653, 8.059, -10.369], [1.485, 2.636, -10.366], [3.092, 3.551, -9.881], [-4.64, 6.237, -9.824], [-3.076, 8.865, -9.765], [-3.033, 3.591, -9.796], [-1.492, 6.211, -9.76], [0.003, 3.548, -9.699], [1.541, 0.905, -9.664], [3.076, 3.556, -7.917], [-4.63, 6.221, -7.895], [-3.055, 3.568, -7.885], [-1.525, 6.216, -7.87], [-3.079, 8.874, -7.866], [-0.009, 3.551, -7.841], [-6.155, 8.884, -7.817], [-3.083, 7.097, -7.268], [1.547, 4.446, -7.274], [0.01, 7.111, -7.267], [-4.609, 9.781, -7.253], [-6.156, 7.096, -7.241], [-0.017, 1.772, -7.24], [-1.536, 4.451, -7.235], [-0.008, 1.776, -5.347], [-6.15, 7.099, -5.347], [-4.61, 9.776, -5.351], [0.004, 7.107, -5.36], [-3.078, 7.103, -5.359], [1.544, 4.443, -5.362], [-1.538, 4.445, -5.347], [1.538, 0.889, -4.726], [-4.611, 6.214, -4.722], [-3.078, 8.879, -4.724], [-3.076, 3.552, -4.724], [-1.537, 6.222, -4.726], [3.073, 3.555, -4.716], [0.003, 3.555, -4.726], [1.538, 0.888, -2.832], [-4.614, 6.215, -2.832], [-3.076, 8.879, -2.832], [-3.076, 3.552, -2.832], [-1.538, 6.215, -2.832], [3.076, 3.552, -2.832], [0.0, 3.552, -2.832], [-4.614, 7.991, -2.209], [-3.076, 5.327, -2.209], [-1.538, 7.991, -2.209], [-1.538, 2.664, -2.209], [0.0, 5.327, -2.209], [0.0, 0.0, -2.209], [1.538, 2.664, -2.209], [-4.614, 7.991, -0.315], [-3.076, 5.327, -0.315], [-1.538, 7.991, -0.315], [-1.538, 2.664, -0.315], [0.0, 5.327, -0.315], [0.0, 0.0, -0.315], [1.538, 2.664, -0.315], [1.538, 0.888, 0.315], [-4.614, 6.215, 0.315], [-3.076, 8.879, 0.315], [-3.076, 3.552, 0.315], [-1.538, 6.215, 0.315], [3.076, 3.552, 0.315], [0.0, 3.552, 0.315], [1.538, 0.888, 2.203], [-4.614, 6.215, 2.203], [-3.076, 8.879, 2.203], [-3.076, 3.552, 2.203], [-1.538, 6.215, 2.203], [3.076, 3.552, 2.203], [0.0, 3.552, 2.203], [0.0, 1.776, 2.826], [-6.152, 7.103, 2.826], [-4.614, 9.767, 2.826], [0.0, 7.103, 2.826], [-3.076, 7.103, 2.826], [1.538, 4.44, 2.826], [-1.538, 4.44, 2.826], [-0.007, 1.771, 4.72], [-6.148, 7.091, 4.72], [-4.617, 9.764, 4.716], [0.012, 7.114, 4.722], [-3.076, 7.106, 4.712], [1.53, 4.443, 4.724], [-1.536, 4.436, 4.708], [1.539, 0.872, 5.345], [-4.601, 6.228, 5.384], [-3.084, 8.876, 5.36], [-3.065, 3.558, 5.37], [-1.531, 6.216, 5.313], [3.061, 3.55, 5.362], [-0.01, 3.545, 5.36], [-1.51, 6.226, 7.166], [-6.158, 8.848, 7.214], [3.04, 3.542, 7.244], [-0.024, 3.539, 7.249], [-3.084, 8.868, 7.25], [-3.056, 3.556, 7.269], [-4.596, 6.244, 7.29], [-1.533, 8.0, 7.804], [0.019, 5.319, 7.814], [4.592, 2.648, 7.833], [1.491, 2.619, 7.834], [-3.035, 5.355, 7.879], [-1.548, 2.644, 7.928], [-4.613, 8.026, 7.959], [-1.334, 7.684, 9.649], [1.315, 2.212, 9.645], [-0.185, 0.226, 9.66], [-0.104, 5.64, 9.673], [-2.614, 5.617, 9.7], [-1.489, 2.467, 9.891], [-4.629, 8.198, 9.963], [-3.112, 9.356, 11.137], [0.419, 3.145, 11.185], [-3.601, 4.921, 11.32], [2.764, 2.844, 11.393], [-1.352, 4.504, 11.466], [-5.381, 6.391, 11.493], [-2.812, 7.11, 11.725], [1.317, 5.271, 11.751], [0.931, 0.764, 11.77], [-0.471, 6.818, 11.995], [-0.972, 2.319, 12.036], [-4.538, 8.611, 12.052], [-1.221, 7.85, 13.271], [2.38, 1.657, 13.269], [-1.737, 3.389, 13.285], [-2.999, 9.386, 13.404], [0.58, 3.145, 13.411], [-3.521, 4.931, 13.45], [-0.893, 5.592, 13.814], [3.22, 3.809, 13.829], [-4.976, 7.376, 13.838], [-2.687, 7.112, 13.998], [1.402, 5.325, 13.997], [0.911, 0.892, 14.0], [-3.409, 8.192, 15.279], [0.678, 6.4, 15.283], [0.174, 1.969, 15.272], [-1.116, 7.931, 15.467], [-1.628, 3.484, 15.465], [2.478, 1.715, 15.46], [-7.188, 7.702, 15.854], [-3.092, 5.926, 15.857], [1.004, 4.147, 15.853], [-4.885, 7.446, 16.039], [-0.794, 5.668, 16.035], [3.312, 3.893, 16.029], [-5.618, 8.516, 17.308], [-1.52, 6.742, 17.315], [-2.034, 2.301, 17.303], [-3.314, 8.259, 17.491], [0.783, 6.486, 17.489], [0.273, 2.045, 17.476], [2.908, 2.705, 17.874], [-5.292, 6.257, 17.892], [-1.199, 4.487, 17.885], [-7.091, 7.773, 18.058], [-2.994, 6.001, 18.07], [1.106, 4.233, 18.055], [-0.131, 0.859, 19.32], [-3.719, 7.074, 19.351], [0.379, 5.306, 19.34], [-5.519, 8.589, 19.513], [-1.421, 6.816, 19.528], [-1.929, 2.384, 19.504], [0.701, 3.04, 19.882], [-2.88, 9.248, 19.915], [-3.396, 4.82, 19.929], [3.006, 2.786, 20.06], [-5.194, 6.336, 20.1], [-1.098, 4.578, 20.086]]}, "structure_relaxed_in_r2scan": {"lattice_angstrom": [[4.614, 2.664, 0.0], [-7.689, 7.991, 0.0], [1.462, -2.961, 36.253]], "species": ["B", "B", "B", "V", "V", "V", "V", "V", "V", "B", "B", "B", "B", "V", "B", "V", "B", "V", "V", "V", "B", "V", "B", "B", "Si", "Si", "Si", "Si", "Si", "Si", "Si", "C", "C", "C", "C", "C", "C", "C", "Si", "Si", "Si", "Si", "Si", "Si", "Si", "C", "C", "C", "C", "C", "C", "C", "Si", "Si", "Si", "Si", "Si", "Si", "Si", "C", "C", "C", "C", "C", "C", "C", "Si", "Si", "Si", "Si", "Si", "Si", "Si", "C", "C", "C", "C", "C", "C", "C", "Si", "Si", "Si", "Si", "Si", "Si", "Si", "C", "C", "C", "C", "C", "C", "C", "Si", "Si", "Si", "Si", "Si", "Si", "Si", "C", "C", "C", "C", "C", "C", "C", "Si", "Si", "Si", "Si", "Si", "Si", "Si", "C", "C", "C", "C", "C", "C", "C", "Si", "Si", "Si", "Si", "Si", "Si", "Si", "C", "C", "C", "C", "C", "C", "C", "Si", "Si", "Si", "Si", "Si", "Si", "Si", "B", "B", "B", "V", "V", "V", "V", "V", "V", "B", "B", "B", "B", "B", "B", "V", "V", "V", "V", "V", "V", "B", "B", "B", "B", "B", "B", "V", "V", "V", "V", "V", "V", "B", "B", "B", "B", "B", "B", "V", "V", "V", "V", "V", "V", "B", "B", "B", "B", "B", "B", "V", "V", "V", "V", "V", "V", "B", "B", "B"], "cartesian_positions_angstrom": [[-3.791, 4.148, -14.966], [0.31, 2.368, -14.916], [-3.278, 8.583, -14.894], [-1.483, 3.873, -14.749], [-0.973, 8.322, -14.717], [2.618, 2.102, -14.707], [1.162, 4.549, -14.409], [-2.979, 6.331, -14.394], [-7.082, 8.101, -14.356], [-0.644, 6.084, -14.255], [-1.172, 1.635, -14.153], [-4.75, 7.855, -14.152], [-5.494, 8.879, -12.798], [-3.706, 4.173, -12.823], [-1.372, 7.082, -12.805], [0.442, 2.449, -12.766], [-1.926, 2.71, -12.726], [-3.162, 8.599, -12.682], [-1.077, 4.854, -12.581], [-5.113, 6.618, -12.361], [-2.857, 6.23, -12.315], [3.011, 3.188, -12.32], [1.115, 4.575, -12.291], [-7.003, 8.062, -12.276], [-1.506, 2.678, -10.543], [-1.568, 7.96, -10.429], [-3.031, 5.399, -10.425], [-7.59, 7.978, -10.362], [0.058, 5.305, -10.398], [-4.63, 8.08, -10.381], [1.475, 2.632, -10.371], [3.093, 3.54, -9.86], [-4.634, 6.248, -9.829], [-3.065, 8.876, -9.732], [-3.037, 3.58, -9.814], [-1.496, 6.231, -9.73], [-0.019, 3.549, -9.716], [1.557, 0.912, -9.652], [3.075, 3.55, -7.92], [-4.635, 6.227, -7.901], [-3.065, 3.567, -7.903], [-1.528, 6.222, -7.862], [-3.081, 8.876, -7.851], [-0.018, 3.546, -7.856], [-6.15, 8.888, -7.817], [-3.087, 7.099, -7.254], [1.54, 4.444, -7.278], [0.008, 7.117, -7.262], [-4.609, 9.782, -7.233], [-6.156, 7.1, -7.232], [-0.017, 1.772, -7.236], [-1.543, 4.448, -7.236], [-0.01, 1.775, -5.349], [-6.151, 7.098, -5.345], [-4.612, 9.777, -5.346], [0.004, 7.109, -5.361], [-3.082, 7.101, -5.355], [1.54, 4.442, -5.367], [-1.542, 4.442, -5.352], [1.537, 0.889, -4.721], [-4.614, 6.215, -4.715], [-3.078, 8.878, -4.717], [-3.078, 3.551, -4.722], [-1.538, 6.22, -4.724], [3.07, 3.556, -4.713], [0.0, 3.555, -4.724], [1.538, 0.888, -2.832], [-4.614, 6.215, -2.832], [-3.076, 8.879, -2.832], [-3.076, 3.552, -2.832], [-1.538, 6.215, -2.832], [3.076, 3.552, -2.832], [0.0, 3.552, -2.832], [-4.614, 7.991, -2.209], [-3.076, 5.327, -2.209], [-1.538, 7.991, -2.209], [-1.538, 2.664, -2.209], [0.0, 5.327, -2.209], [0.0, 0.0, -2.209], [1.538, 2.664, -2.209], [-4.614, 7.991, -0.315], [-3.076, 5.327, -0.315], [-1.538, 7.991, -0.315], [-1.538, 2.664, -0.315], [0.0, 5.327, -0.315], [0.0, 0.0, -0.315], [1.538, 2.664, -0.315], [1.538, 0.888, 0.315], [-4.614, 6.215, 0.315], [-3.076, 8.879, 0.315], [-3.076, 3.552, 0.315], [-1.538, 6.215, 0.315], [3.076, 3.552, 0.315], [0.0, 3.552, 0.315], [1.538, 0.888, 2.203], [-4.614, 6.215, 2.203], [-3.076, 8.879, 2.203], [-3.076, 3.552, 2.203], [-1.538, 6.215, 2.203], [3.076, 3.552, 2.203], [0.0, 3.552, 2.203], [0.0, 1.776, 2.826], [-6.152, 7.103, 2.826], [-4.614, 9.767, 2.826], [0.0, 7.103, 2.826], [-3.076, 7.103, 2.826], [1.538, 4.44, 2.826], [-1.538, 4.44, 2.826], [-0.008, 1.768, 4.723], [-6.15, 7.091, 4.724], [-4.616, 9.762, 4.72], [0.012, 7.11, 4.726], [-3.076, 7.106, 4.715], [1.528, 4.44, 4.728], [-1.535, 4.433, 4.711], [1.538, 0.871, 5.345], [-4.601, 6.226, 5.379], [-3.084, 8.875, 5.359], [-3.064, 3.558, 5.367], [-1.534, 6.213, 5.312], [3.06, 3.548, 5.361], [-0.011, 3.537, 5.356], [-1.506, 6.225, 7.173], [-6.157, 8.85, 7.22], [3.044, 3.543, 7.25], [-0.025, 3.532, 7.252], [-3.075, 8.871, 7.257], [-3.057, 3.55, 7.27], [-4.599, 6.236, 7.29], [-1.534, 7.996, 7.811], [0.02, 5.306, 7.798], [4.593, 2.652, 7.834], [1.496, 2.617, 7.832], [-3.034, 5.353, 7.89], [-1.547, 2.638, 7.936], [-4.611, 8.025, 7.952], [-1.282, 7.669, 9.653], [1.379, 2.271, 9.656], [-0.186, 0.188, 9.674], [-0.085, 5.624, 9.652], [-2.621, 5.608, 9.717], [-1.602, 2.519, 9.898], [-4.609, 8.046, 9.922], [-3.105, 9.364, 11.126], [0.415, 3.172, 11.164], [-3.602, 4.948, 11.35], [2.764, 2.9, 11.404], [-1.34, 4.565, 11.491], [-5.38, 6.4, 11.492], [-2.773, 7.119, 11.692], [1.297, 5.312, 11.709], [0.95, 0.819, 11.723], [-0.479, 6.828, 11.968], [-0.985, 2.359, 12.001], [-4.521, 8.624, 12.0], [-1.223, 7.873, 13.26], [2.382, 1.671, 13.232], [-1.74, 3.403, 13.262], [-2.991, 9.403, 13.367], [0.586, 3.156, 13.371], [-3.514, 4.941, 13.44], [-0.894, 5.612, 13.789], [3.223, 3.831, 13.794], [-4.964, 7.402, 13.794], [-2.683, 7.134, 13.973], [1.403, 5.35, 13.972], [0.915, 0.916, 13.966], [-3.402, 8.207, 15.252], [0.686, 6.407, 15.265], [0.18, 1.978, 15.238], [-1.106, 7.944, 15.441], [-1.614, 3.488, 15.433], [2.494, 1.726, 15.428], [-7.184, 7.723, 15.812], [-3.092, 5.946, 15.826], [1.005, 4.165, 15.814], [-4.88, 7.464, 16.007], [-0.79, 5.682, 16.008], [3.318, 3.906, 15.997], [-5.608, 8.527, 17.274], [-1.513, 6.75, 17.284], [-2.026, 2.309, 17.268], [-3.304, 8.27, 17.467], [0.791, 6.495, 17.461], [0.283, 2.051, 17.444], [2.91, 2.725, 17.832], [-5.29, 6.27, 17.852], [-1.197, 4.501, 17.847], [-7.084, 7.784, 18.021], [-2.988, 6.012, 18.036], [1.111, 4.244, 18.016], [-0.121, 0.863, 19.288], [-3.713, 7.077, 19.315], [0.386, 5.305, 19.302], [-5.508, 8.594, 19.485], [-1.41, 6.816, 19.495], [-1.924, 2.387, 19.469], [0.698, 3.053, 19.835], [-2.883, 9.252, 19.863], [-3.401, 4.82, 19.885], [3.015, 2.787, 20.018], [-5.187, 6.34, 20.056], [-1.092, 4.578, 20.045]]}}, {"contact_face": "(001)", "contact_strains_percent": [1.7, -7.0], "area_angstrom2": 57.4, "formula": "C53B50Si56V50", "electron_barrier_eV": 1.32, "hole_barrier_eV": 1.81, "interface_energy_J_per_m2": 3.19, "rough_electron_barrier_at_the_opposite_face_eV": 1.17, "k_mesh": [4, 4, 1], "largest_force_eV_per_angstrom": 0.114, "relaxation_settled": true, "thickest_mixed_layer_angstrom": 0.0, "contact_atoms": 100, "contact_atoms_over_3.6_angstrom_from_the_semiconductors": 62, "structure_from_the_learned_potential": {"lattice_angstrom": [[6.152, 5.327, 0.0], [-7.689, 2.664, 0.0], [1.901, -1.922, 35.366]], "species": ["B", "B", "V", "B", "B", "B", "V", "V", "V", "V", "V", "V", "V", "V", "V", "B", "B", "B", "B", "B", "B", "B", "B", "B", "B", "V", "V", "V", "V", "V", "C", "C", "C", "C", "B", "Si", "Si", "Si", "Si", "Si", "Si", "Si", "C", "C", "C", "C", "C", "C", "C", "Si", "Si", "Si", "Si", "Si", "Si", "Si", "C", "C", "C", "C", "C", "C", "C", "Si", "Si", "Si", "Si", "Si", "Si", "Si", "C", "C", "C", "C", "C", "C", "C", "Si", "Si", "Si", "Si", "Si", "Si", "Si", "C", "C", "C", "C", "C", "C", "C", "Si", "Si", "Si", "Si", "Si", "Si", "Si", "C", "C", "C", "C", "C", "C", "C", "Si", "Si", "Si", "Si", "Si", "Si", "Si", "C", "C", "C", "C", "C", "C", "C", "Si", "Si", "Si", "Si", "Si", "Si", "Si", "C", "C", "C", "C", "C", "C", "C", "Si", "Si", "Si", "Si", "Si", "Si", "Si", "B", "B", "V", "V", "V", "V", "V", "B", "B", "V", "V", "B", "B", "B", "B", "V", "B", "V", "V", "B", "B", "B", "B", "V", "V", "B", "V", "V", "V", "V", "V", "V", "V", "V", "B", "B", "B", "B", "B", "B", "B", "B", "B", "B", "V", "V", "V", "V", "V", "V", "V", "V", "V", "V", "B", "B", "B", "B", "B", "B", "B", "B", "B", "B", "V", "V", "V", "V", "V"], "cartesian_positions_angstrom": [[-4.651, 4.973, -13.429], [-5.578, 2.303, -13.425], [1.89, 4.197, -13.421], [-0.346, 4.969, -13.421], [3.965, 4.972, -13.422], [-1.266, 2.306, -13.417], [-3.336, 1.535, -13.413], [-2.416, 4.199, -13.402], [-1.497, 6.857, -13.402], [0.964, 1.526, -13.401], [0.816, 6.058, -11.958], [-4.429, 3.401, -11.957], [-0.116, 3.401, -11.945], [-1.045, 0.739, -11.937], [-3.506, 6.07, -11.94], [2.091, 2.63, -11.907], [-1.271, 5.292, -11.88], [-6.511, 2.61, -11.884], [3.023, 5.305, -11.898], [-2.201, 2.642, -11.874], [-4.652, 4.993, -10.422], [-5.548, 2.248, -10.377], [3.958, 4.982, -10.372], [-1.23, 2.308, -10.36], [-0.306, 4.958, -10.349], [1.842, 4.207, -10.41], [0.997, 1.483, -10.345], [-1.525, 6.837, -10.321], [-2.449, 4.247, -10.322], [-3.365, 1.577, -10.356], [0.732, 6.086, -9.791], [-0.238, 3.446, -9.768], [-1.252, 0.804, -9.738], [3.867, 3.51, -9.72], [-4.53, 3.457, -9.751], [1.423, 6.178, -7.939], [-0.035, 3.51, -7.9], [-3.172, 3.525, -7.91], [-1.473, 0.861, -7.868], [3.215, 3.536, -7.873], [-6.116, 3.576, -7.876], [-1.541, 6.274, -7.872], [-3.101, 1.725, -7.375], [1.554, 4.398, -7.373], [-1.562, 4.443, -7.305], [-0.002, 1.786, -7.217], [0.006, 7.134, -7.209], [-4.609, 4.469, -7.187], [4.636, 4.473, -7.164], [0.002, 1.782, -5.335], [1.544, 4.432, -5.388], [-4.613, 4.448, -5.321], [4.62, 4.451, -5.311], [-3.085, 1.766, -5.39], [-1.55, 4.443, -5.377], [0.002, 7.11, -5.336], [-6.152, 3.556, -4.706], [3.071, 3.562, -4.715], [-3.075, 3.54, -4.737], [-1.536, 6.211, -4.715], [-1.545, 0.903, -4.721], [0.001, 3.564, -4.745], [1.544, 6.205, -4.746], [-6.152, 3.552, -2.832], [3.076, 3.552, -2.832], [-3.076, 3.552, -2.832], [-1.538, 6.215, -2.832], [-1.538, 0.888, -2.832], [0.0, 3.552, -2.832], [1.538, 6.215, -2.832], [-4.614, 2.664, -2.209], [-3.076, 5.327, -2.209], [-1.538, 2.664, -2.209], [0.0, 5.327, -2.209], [0.0, 0.0, -2.209], [1.538, 2.664, -2.209], [3.076, 5.327, -2.209], [-4.614, 2.664, -0.315], [-3.076, 5.327, -0.315], [-1.538, 2.664, -0.315], [0.0, 5.327, -0.315], [0.0, 0.0, -0.315], [1.538, 2.664, -0.315], [3.076, 5.327, -0.315], [-6.152, 3.552, 0.315], [3.076, 3.552, 0.315], [-3.076, 3.552, 0.315], [-1.538, 6.215, 0.315], [-1.538, 0.888, 0.315], [0.0, 3.552, 0.315], [1.538, 6.215, 0.315], [-6.152, 3.552, 2.203], [3.076, 3.552, 2.203], [-3.076, 3.552, 2.203], [-1.538, 6.215, 2.203], [-1.538, 0.888, 2.203], [0.0, 3.552, 2.203], [1.538, 6.215, 2.203], [0.0, 1.776, 2.826], [1.538, 4.44, 2.826], [-4.614, 4.44, 2.826], [4.614, 4.44, 2.826], [-3.076, 1.776, 2.826], [-1.538, 4.44, 2.826], [0.0, 7.103, 2.826], [0.01, 1.777, 4.702], [1.546, 4.441, 4.708], [-4.608, 4.438, 4.715], [4.626, 4.433, 4.723], [-3.084, 1.783, 4.72], [-1.554, 4.443, 4.736], [-0.016, 7.091, 4.734], [-6.138, 3.545, 5.342], [3.09, 3.55, 5.345], [-3.094, 3.55, 5.394], [-1.552, 6.202, 5.44], [-1.531, 0.893, 5.313], [0.001, 3.56, 5.308], [1.528, 6.214, 5.351], [-0.001, 3.566, 7.162], [-1.518, 0.915, 7.167], [-6.109, 3.546, 7.219], [3.096, 3.548, 7.225], [1.515, 6.206, 7.229], [-3.109, 3.533, 7.315], [-1.557, 6.19, 7.406], [1.542, 2.688, 7.756], [3.102, 5.346, 7.759], [-1.525, 2.678, 7.784], [0.022, 0.049, 7.82], [0.022, 5.283, 7.927], [-4.633, 2.607, 7.966], [-3.154, 5.288, 8.029], [3.068, 5.515, 9.576], [1.349, 2.858, 9.587], [0.172, 0.52, 9.623], [-1.19, 2.675, 9.624], [0.207, 5.044, 9.877], [-4.777, 2.196, 9.965], [-3.638, 4.987, 9.999], [4.784, 4.985, 10.769], [-3.709, 3.353, 11.341], [-0.778, 6.861, 11.372], [-5.885, 4.06, 11.386], [2.681, 4.073, 11.382], [-1.69, 4.222, 11.421], [-2.511, 1.516, 11.423], [-2.819, 6.089, 11.443], [-0.356, 0.792, 11.614], [0.412, 4.931, 12.863], [-4.838, 2.256, 12.897], [-2.766, 3.059, 12.902], [2.496, 5.691, 12.909], [1.567, 3.019, 12.924], [-1.851, 5.729, 12.926], [-3.926, 4.932, 12.94], [-7.06, 3.056, 12.962], [-0.542, 2.318, 12.979], [4.679, 4.946, 12.989], [1.528, 6.023, 14.39], [0.628, 3.391, 14.413], [-3.704, 3.361, 14.411], [-2.772, 6.027, 14.44], [-1.609, 4.149, 14.416], [-0.687, 6.804, 14.424], [-0.306, 0.726, 14.454], [-2.538, 1.483, 14.427], [-5.914, 4.141, 14.438], [2.698, 4.141, 14.432], [-3.909, 4.934, 15.934], [4.704, 4.94, 15.941], [0.4, 4.942, 15.926], [-0.52, 2.285, 15.94], [-4.83, 2.27, 15.926], [1.557, 3.049, 15.934], [2.477, 5.71, 15.927], [-1.826, 5.709, 15.935], [-2.751, 3.047, 15.926], [-7.056, 3.046, 15.942], [0.616, 3.377, 17.438], [1.536, 6.036, 17.433], [-2.77, 6.035, 17.438], [-3.694, 3.37, 17.434], [-0.309, 0.711, 17.44], [-1.611, 4.144, 17.435], [-0.688, 6.807, 17.438], [2.696, 4.144, 17.437], [-5.916, 4.145, 17.439], [-2.534, 1.481, 17.434], [-3.905, 4.938, 18.941], [4.708, 4.94, 18.943], [0.4, 4.94, 18.941], [-0.521, 2.277, 18.942], [-4.829, 2.275, 18.941], [1.558, 3.047, 18.941], [2.481, 5.71, 18.939], [-1.825, 5.71, 18.94], [-2.748, 3.045, 18.938], [-7.054, 3.047, 18.942], [0.614, 3.374, 20.446], [1.534, 6.036, 20.445], [-2.768, 6.038, 20.444], [-3.694, 3.371, 20.442], [-0.307, 0.712, 20.448], [-1.609, 4.145, 20.443], [-0.686, 6.808, 20.444], [2.697, 4.144, 20.442], [-5.915, 4.144, 20.444], [-2.532, 1.48, 20.444]]}, "structure_relaxed_in_r2scan": {"lattice_angstrom": [[6.152, 5.327, 0.0], [-7.689, 2.664, 0.0], [1.869, -1.917, 35.408]], "species": ["B", "B", "V", "B", "B", "B", "V", "V", "V", "V", "V", "V", "V", "V", "V", "B", "B", "B", "B", "B", "B", "B", "B", "B", "B", "V", "V", "V", "V", "V", "C", "C", "C", "C", "B", "Si", "Si", "Si", "Si", "Si", "Si", "Si", "C", "C", "C", "C", "C", "C", "C", "Si", "Si", "Si", "Si", "Si", "Si", "Si", "C", "C", "C", "C", "C", "C", "C", "Si", "Si", "Si", "Si", "Si", "Si", "Si", "C", "C", "C", "C", "C", "C", "C", "Si", "Si", "Si", "Si", "Si", "Si", "Si", "C", "C", "C", "C", "C", "C", "C", "Si", "Si", "Si", "Si", "Si", "Si", "Si", "C", "C", "C", "C", "C", "C", "C", "Si", "Si", "Si", "Si", "Si", "Si", "Si", "C", "C", "C", "C", "C", "C", "C", "Si", "Si", "Si", "Si", "Si", "Si", "Si", "C", "C", "C", "C", "C", "C", "C", "Si", "Si", "Si", "Si", "Si", "Si", "Si", "B", "B", "V", "V", "V", "V", "V", "B", "B", "V", "V", "B", "B", "B", "B", "V", "B", "V", "V", "B", "B", "B", "B", "V", "V", "B", "V", "V", "V", "V", "V", "V", "V", "V", "B", "B", "B", "B", "B", "B", "B", "B", "B", "B", "V", "V", "V", "V", "V", "V", "V", "V", "V", "V", "B", "B", "B", "B", "B", "B", "B", "B", "B", "B", "V", "V", "V", "V", "V"], "cartesian_positions_angstrom": [[-4.582, 4.95, -13.463], [-5.512, 2.269, -13.458], [1.958, 4.178, -13.443], [-0.272, 4.94, -13.448], [4.04, 4.947, -13.456], [-1.191, 2.278, -13.443], [-3.267, 1.518, -13.438], [-2.344, 4.185, -13.417], [-1.433, 6.839, -13.428], [1.034, 1.506, -13.423], [0.896, 6.018, -11.97], [-4.345, 3.36, -11.996], [-0.042, 3.366, -11.954], [-0.969, 0.702, -11.95], [-3.435, 6.038, -11.969], [2.162, 2.597, -11.934], [-1.182, 5.269, -11.9], [-6.425, 2.574, -11.91], [3.105, 5.275, -11.927], [-2.116, 2.611, -11.894], [-4.578, 4.96, -10.453], [-5.463, 2.217, -10.4], [4.052, 4.939, -10.38], [-1.139, 2.28, -10.356], [-0.231, 4.933, -10.337], [1.935, 4.194, -10.447], [1.108, 1.422, -10.372], [-1.454, 6.804, -10.324], [-2.421, 4.226, -10.372], [-3.283, 1.528, -10.427], [0.822, 6.061, -9.794], [-0.184, 3.433, -9.768], [-1.219, 0.785, -9.741], [3.894, 3.48, -9.731], [-4.43, 3.423, -9.795], [1.427, 6.176, -7.917], [-0.024, 3.5, -7.888], [-3.152, 3.532, -7.903], [-1.471, 0.854, -7.861], [3.219, 3.525, -7.863], [-6.137, 3.588, -7.907], [-1.525, 6.274, -7.898], [-3.094, 1.724, -7.376], [1.562, 4.394, -7.36], [-1.548, 4.442, -7.303], [-0.007, 1.779, -7.204], [0.013, 7.135, -7.204], [-4.61, 4.461, -7.192], [4.641, 4.463, -7.17], [-0.0, 1.779, -5.336], [1.548, 4.427, -5.384], [-4.615, 4.447, -5.329], [4.623, 4.447, -5.316], [-3.085, 1.76, -5.39], [-1.549, 4.44, -5.378], [0.002, 7.114, -5.341], [-6.151, 3.557, -4.704], [3.077, 3.558, -4.712], [-3.076, 3.538, -4.738], [-1.533, 6.208, -4.715], [-1.544, 0.898, -4.717], [0.002, 3.562, -4.737], [1.542, 6.203, -4.742], [-6.152, 3.552, -2.832], [3.076, 3.552, -2.832], [-3.076, 3.552, -2.832], [-1.538, 6.215, -2.832], [-1.538, 0.888, -2.832], [0.0, 3.552, -2.832], [1.538, 6.215, -2.832], [-4.614, 2.664, -2.209], [-3.076, 5.327, -2.209], [-1.538, 2.664, -2.209], [0.0, 5.327, -2.209], [0.0, 0.0, -2.209], [1.538, 2.664, -2.209], [3.076, 5.327, -2.209], [-4.614, 2.664, -0.315], [-3.076, 5.327, -0.315], [-1.538, 2.664, -0.315], [0.0, 5.327, -0.315], [0.0, 0.0, -0.315], [1.538, 2.664, -0.315], [3.076, 5.327, -0.315], [-6.152, 3.552, 0.315], [3.076, 3.552, 0.315], [-3.076, 3.552, 0.315], [-1.538, 6.215, 0.315], [-1.538, 0.888, 0.315], [0.0, 3.552, 0.315], [1.538, 6.215, 0.315], [-6.152, 3.552, 2.203], [3.076, 3.552, 2.203], [-3.076, 3.552, 2.203], [-1.538, 6.215, 2.203], [-1.538, 0.888, 2.203], [0.0, 3.552, 2.203], [1.538, 6.215, 2.203], [0.0, 1.776, 2.826], [1.538, 4.44, 2.826], [-4.614, 4.44, 2.826], [4.614, 4.44, 2.826], [-3.076, 1.776, 2.826], [-1.538, 4.44, 2.826], [0.0, 7.103, 2.826], [0.005, 1.778, 4.708], [1.543, 4.444, 4.71], [-4.613, 4.44, 4.717], [4.62, 4.436, 4.725], [-3.085, 1.785, 4.722], [-1.558, 4.445, 4.737], [-0.018, 7.095, 4.736], [-6.143, 3.549, 5.344], [3.084, 3.553, 5.342], [-3.1, 3.553, 5.389], [-1.557, 6.208, 5.431], [-1.537, 0.894, 5.319], [-0.002, 3.563, 5.304], [1.526, 6.217, 5.347], [-0.0, 3.567, 7.16], [-1.523, 0.92, 7.183], [-6.116, 3.557, 7.229], [3.088, 3.55, 7.229], [1.516, 6.212, 7.227], [-3.11, 3.539, 7.312], [-1.562, 6.198, 7.398], [1.54, 2.696, 7.771], [3.097, 5.347, 7.777], [-1.525, 2.687, 7.78], [0.018, 0.061, 7.841], [0.014, 5.288, 7.903], [-4.638, 2.611, 7.966], [-3.154, 5.296, 8.018], [3.013, 5.457, 9.6], [1.348, 2.849, 9.621], [0.146, 0.528, 9.648], [-1.194, 2.72, 9.618], [0.134, 5.078, 9.851], [-4.795, 2.182, 9.947], [-3.579, 4.98, 9.985], [4.84, 4.942, 10.779], [-3.689, 3.323, 11.363], [-0.755, 6.848, 11.388], [-5.84, 4.012, 11.4], [2.753, 4.029, 11.422], [-1.674, 4.204, 11.426], [-2.438, 1.481, 11.411], [-2.774, 6.047, 11.472], [-0.309, 0.784, 11.638], [0.455, 4.936, 12.891], [-4.801, 2.238, 12.919], [-2.727, 3.024, 12.901], [2.546, 5.669, 12.903], [1.61, 2.99, 12.93], [-1.806, 5.703, 12.941], [-3.886, 4.906, 12.956], [-7.017, 3.028, 12.984], [-0.489, 2.311, 12.979], [4.727, 4.921, 12.995], [1.591, 5.999, 14.404], [0.679, 3.369, 14.423], [-3.646, 3.335, 14.426], [-2.718, 6.003, 14.454], [-1.566, 4.12, 14.416], [-0.635, 6.77, 14.432], [-0.254, 0.702, 14.47], [-2.485, 1.454, 14.434], [-5.866, 4.111, 14.446], [2.747, 4.107, 14.441], [-3.862, 4.918, 15.941], [4.748, 4.922, 15.945], [0.448, 4.925, 15.936], [-0.477, 2.269, 15.946], [-4.784, 2.252, 15.932], [1.6, 3.024, 15.946], [2.525, 5.684, 15.936], [-1.78, 5.683, 15.946], [-2.707, 3.024, 15.938], [-7.013, 3.018, 15.954], [0.663, 3.355, 17.45], [1.587, 6.013, 17.445], [-2.719, 6.014, 17.447], [-3.644, 3.348, 17.444], [-0.26, 0.69, 17.45], [-1.562, 4.114, 17.446], [-0.638, 6.776, 17.452], [2.744, 4.112, 17.449], [-5.868, 4.114, 17.45], [-2.486, 1.449, 17.448], [-3.864, 4.923, 18.954], [4.747, 4.926, 18.957], [0.442, 4.923, 18.957], [-0.483, 2.264, 18.959], [-4.789, 2.258, 18.952], [1.598, 3.022, 18.952], [2.521, 5.685, 18.951], [-1.784, 5.688, 18.951], [-2.708, 3.022, 18.95], [-7.014, 3.024, 18.955], [0.663, 3.351, 20.463], [1.582, 6.011, 20.459], [-2.719, 6.017, 20.457], [-3.649, 3.349, 20.455], [-0.257, 0.692, 20.463], [-1.561, 4.115, 20.454], [-0.637, 6.78, 20.459], [2.745, 4.111, 20.459], [-5.865, 4.114, 20.462], [-2.485, 1.448, 20.462]]}}], "notes_on_the_results": {"notes": ["the search could add or remove atoms at the chemical potentials given, as if from a reservoir, and the interface energy includes what that gained; had the two crystals been their only source, with pure elements left over, the same cells would give 3.39 J/m², or less if those elements reacted in turn"]}, "run_times": ["structure search with the learned potential PET-MAD, 3 runs (203 to 246 atoms): 1,125 to 1,299 s each on 16 vCPUs (AMD EPYC).", "r²SCAN relaxation in our DFT code, 2 runs (203 to 209 atoms): 226 to 347 s each on 16 vCPUs (AMD EPYC).", "r²SCAN single point in our DFT code (203 atoms): 1,598 s on 16 vCPUs (AMD EPYC).", "r²SCAN single point in our DFT code (209 atoms): 240 s on 16 vCPUs (AMD EPYC)."]}